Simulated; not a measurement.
{"material": "amorphous Ta₇₃Zn₁₈W₉ oxide", "family": "optical oxide films and glasses", "design": {"base": "Ta", "second": "W", "second_percent": 9, "third": "Zn", "third_percent": 18, "fourth": null, "fourth_percent": 0}, "nominal_atomic_percent": {"O": 69.47, "Ta": 22.29, "W": 2.75, "Zn": 5.5}, "method": "One cell of this glass, which learned potentials quenched from the melt and DFT then relaxed. One cell's values scatter about the glass's. Springs kept the hot anions from pairing. So fast a quench leaves more disorder than a real glass has, and the composition may really crystallise or unmix. VASP then calculated the cells in r²SCAN+rVV10 at one k-point, without spin. A cell counts as relaxed if no force is over 0.15 eV/Å. A learned potential proposes how the ions follow a strain or a field, and directions in which it slides are pinned. That can leave one cell's modulus a fifth too high. The moduli are Voigt's averages, an upper bound. Neighbours are counted within 1.32 times the cation's usual distance to its three nearest anions, and their means are over the cations. The mean bond length averages each kind of bond's median. The formation energy is from the elements' crystals and molecules, whose runs had their own cutoff and k-meshes, with no correction. The electrons' responses are plain r²SCAN's. The spectrum is of independent electrons on a finer mesh, with the empty bands raised by HSE06's shift. Tauc's line is fitted where α is 30,000 to 200,000 per cm, and no gap is given where it ends well below the cells' lowest transitions. The index is at 633 nm, from ε∞ in a finite field, with that spectrum's dispersion.", "check_against_measurements": {"summary": "Against measurements on dense films and bulk glasses of oxides and oxynitrides, this method's mean error, and its root-mean-square error in a change, were: density 1% low and 5% (45 cases); Young's modulus 18% low and 21% (29 cases); index 1% high and 3% (34 cases); dielectric constant κ 3% low and 37% (76 cases); Tauc gap 13% low and 23% (31 cases, and 1 with no value). Over amorphous materials of all sorts, they were 1% high and 2% for 50 bond lengths, and 1% high and 13% for 53 coordination numbers. No formation energy or thermal conductivity was compared.", "properties": {"density": {"bar": "met", "least_change_taken_as_resolved": "12%"}, "Young's modulus": {"bar": "missed, with an error in a change of 21% (23% among films), against a bar of 11% and 64% for predicting no change", "least_change_taken_as_resolved": "26%"}, "refractive index": {"bar": "missed, with an error in a change of 4.1% among films, against a bar of 3.5% and 19% for predicting no change", "least_change_taken_as_resolved": "7%"}, "dielectric constant κ": {"bar": "missed, with an error in a change of 37% (45% among films), against a bar of 15% and 90% for predicting no change", "least_change_taken_as_resolved": "57%"}, "Tauc gap": {"bar": "missed, with an error in a change of 23%, against a bar of 9% and 39% for predicting no change", "least_change_taken_as_resolved": "26%"}, "mean bond length": {"bar": "missed, with an error in a change of 2.7% among films, against a bar of 2% and 22% for predicting no change", "least_change_taken_as_resolved": "4%"}, "mean coordination number": {"bar": "missed, with an error in a change of 13% (15% among films), against a bar of 10% and 69% for predicting no change", "least_change_taken_as_resolved": "17%"}}}, "atoms_in_the_cell": {"O": 70, "Ta": 22, "W": 3, "Zn": 6}, "density_g_per_cm3": 6.48, "youngs_modulus_gpa": 65.813, "mean_coordination": 5.129, "mean_bond_length_angstrom": 1.952, "formation_energy_ev_per_atom": -2.745, "static_dielectric_constant": 14.027, "refractive_index": 1.96, "tauc_gap_ev": 4.745, "bulk_modulus_gpa": 43.23, "shear_modulus_gpa": 26.404, "electronic_dielectric_constant": 3.692, "hse06_gap_between_levels_at_gamma_ev": 4.65, "failures": [], "structure_from_the_learned_potential": {"cubic_cell_side_angstrom": 11.634, "positions_angstrom": {"O": [[4.231, 8.153, 8.428], [2.094, 6.9, 7.173], [2.664, 2.23, 2.615], [2.432, 1.711, 5.705], [9.043, 10.389, 2.43], [0.348, 6.638, 5.161], [9.364, 8.827, 10.531], [0.854, 4.162, 6.884], [10.501, 8.125, 3.394], [1.897, 9.599, 7.637], [9.359, 0.469, 0.42], [7.484, 4.184, 8.884], [4.048, 0.916, 7.65], [4.594, 9.286, 3.634], [8.604, 9.772, 4.851], [2.305, 10.935, 1.68], [5.218, 3.444, 1.442], [9.517, 2.452, 8.182], [7.047, 2.618, 3.235], [6.872, 8.03, 9.469], [0.117, 1.647, 1.194], [11.047, 10.374, 9.117], [3.297, 7.199, 10.782], [11.2, 9.35, 5.757], [4.746, 0.633, 1.477], [8.991, 8.121, 1.326], [3.561, 8.755, 1.504], [7.815, 7.161, 4.331], [4.901, 9.687, 10.583], [9.244, 3.036, 1.857], [5.806, 7.43, 0.397], [11.271, 2.116, 5.832], [11.08, 10.062, 0.669], [4.908, 1.918, 4.811], [1.197, 8.697, 2.864], [0.477, 7.066, 0.281], [4.438, 7.262, 5.782], [9.071, 0.209, 6.128], [5.998, 4.793, 4.839], [3.865, 4.787, 7.353], [6.519, 10.523, 8.223], [7.564, 1.029, 9.522], [0.064, 7.778, 9.071], [5.089, 0.704, 10.266], [9.196, 7.04, 8.18], [5.349, 6.727, 3.413], [2.29, 2.845, 8.524], [4.838, 3.178, 9.399], [8.911, 9.665, 7.64], [6.115, 3.004, 6.946], [3.188, 11.375, 4.291], [3.17, 2.268, 11.356], [2.216, 8.819, 4.993], [8.332, 5.954, 10.631], [7.528, 2.938, 11.482], [0.143, 11.622, 3.713], [7.501, 10.5, 11.363], [6.226, 11.529, 5.779], [2.447, 0.169, 9.945], [1.754, 9.336, 10.432], [7.461, 5.314, 1.801], [10.072, 2.814, 10.67], [5.564, 5.881, 9.492], [1.588, 5.564, 9.583], [4.157, 10.117, 6.388], [8.332, 2.987, 5.472], [6.882, 8.945, 2.469], [6.615, 5.91, 7.1], [6.672, 8.534, 6.178], [0.815, 0.625, 7.88]], "Ta": [[7.47, 10.147, 6.5], [6.297, 10.962, 9.995], [1.232, 10.636, 8.963], [2.858, 9.78, 3.164], [8.582, 8.607, 3.347], [5.26, 8.085, 2.21], [9.165, 9.977, 0.609], [3.62, 1.632, 9.412], [6.188, 6.726, 5.336], [1.247, 2.203, 6.986], [2.076, 5.198, 7.827], [9.522, 1.958, 6.412], [7.652, 6.382, 9.007], [7.18, 3.565, 1.622], [5.008, 7.681, 10.156], [4.354, 0.313, 5.826], [6.402, 3.029, 5.011], [8.284, 2.671, 9.731], [10.021, 8.7, 8.857], [3.357, 8.47, 6.79], [1.382, 7.358, 10.398], [5.532, 4.339, 8.135]], "W": [[0.396, 8.25, 4.628], [3.915, 2.128, 1.353], [10.123, 2.026, 0.674]], "Zn": [[0.385, 11.315, 1.814], [3.129, 10.097, 0.023], [7.76, 6.798, 0.58], [11.423, 8.276, 1.539], [1.721, 1.092, 3.897], [10.36, 10.919, 4.803]]}}, "structure_relaxed_by_dft": {"cubic_cell_side_angstrom": 11.571, "positions_angstrom": {"O": [[4.23, 8.116, 8.381], [2.068, 6.902, 7.175], [2.626, 2.273, 2.649], [2.435, 1.688, 5.701], [9.02, 10.325, 2.414], [0.409, 6.534, 5.124], [9.3, 8.772, 10.467], [0.787, 4.157, 6.827], [10.442, 8.044, 3.411], [1.906, 9.591, 7.59], [9.326, 0.468, 0.398], [7.46, 4.155, 8.814], [4.006, 0.928, 7.648], [4.564, 9.216, 3.623], [8.562, 9.713, 4.829], [2.295, 10.894, 1.673], [5.2, 3.467, 1.459], [9.531, 2.434, 8.13], [7.036, 2.531, 3.212], [6.86, 7.992, 9.388], [0.157, 1.618, 1.186], [10.96, 10.352, 9.084], [3.292, 7.126, 10.721], [11.111, 9.206, 5.808], [4.693, 0.66, 1.471], [8.975, 8.061, 1.324], [3.53, 8.701, 1.481], [7.78, 7.092, 4.299], [4.875, 9.636, 10.528], [9.237, 3.012, 1.881], [5.819, 7.378, 0.381], [11.221, 2.079, 5.708], [11.042, 9.996, 0.641], [4.822, 1.922, 4.717], [1.172, 8.637, 2.854], [0.481, 6.98, 0.309], [4.391, 7.197, 5.739], [8.977, 0.206, 6.113], [5.957, 4.735, 4.803], [3.832, 4.787, 7.312], [6.426, 10.49, 8.153], [7.517, 1.033, 9.449], [0.069, 7.743, 9.025], [5.026, 0.715, 10.243], [9.175, 6.999, 8.082], [5.316, 6.658, 3.375], [2.257, 2.881, 8.468], [4.809, 3.182, 9.375], [8.817, 9.634, 7.607], [6.052, 2.942, 6.909], [3.155, 11.315, 4.276], [3.12, 2.325, 11.316], [2.197, 8.779, 4.979], [8.346, 5.891, 10.548], [7.546, 2.91, 11.428], [0.163, 11.479, 3.725], [7.446, 10.473, 11.311], [6.206, 0.002, 5.739], [2.392, 0.199, 9.95], [1.756, 9.273, 10.378], [7.474, 5.282, 1.826], [10.072, 2.831, 10.596], [5.564, 5.841, 9.442], [1.548, 5.499, 9.547], [4.166, 10.082, 6.335], [8.285, 3.006, 5.455], [6.843, 8.911, 2.454], [6.594, 5.865, 7.051], [6.607, 8.504, 6.098], [0.792, 0.653, 7.87]], "Ta": [[7.393, 10.13, 6.447], [6.257, 10.938, 9.93], [1.22, 10.588, 8.943], [2.827, 9.732, 3.15], [8.536, 8.552, 3.321], [5.224, 8.03, 2.184], [9.123, 9.939, 0.577], [3.568, 1.674, 9.405], [6.147, 6.674, 5.284], [1.203, 2.209, 6.937], [2.028, 5.169, 7.782], [9.482, 1.951, 6.351], [7.638, 6.34, 8.927], [7.176, 3.533, 1.63], [5.005, 7.638, 10.103], [4.302, 0.356, 5.814], [6.355, 2.969, 4.971], [8.283, 2.664, 9.656], [9.967, 8.67, 8.783], [3.345, 8.438, 6.753], [1.381, 7.295, 10.358], [5.496, 4.318, 8.072]], "W": [[0.397, 8.166, 4.631], [3.877, 2.171, 1.381], [10.104, 2.029, 0.661]], "Zn": [[0.372, 11.225, 1.814], [3.129, 10.093, 0.013], [7.762, 6.73, 0.561], [11.312, 8.19, 1.53], [1.689, 1.096, 3.893], [10.294, 10.816, 4.806]]}}, "run_times": ["melt and quench on the learned potential PET-MAD-S 1.6 (with VASP's single points, to correct its pressure), 6 runs (97 to 101 atoms): 7,798 to 8,790 s each on 4 vCPUs (AMD EPYC).", "r²SCAN+rVV10 relaxation in VASP, 6 runs (97 to 101 atoms): 924 to 3,893 s each on 16 vCPUs (AMD EPYC, Intel Xeon).", "r²SCAN response to a field in VASP, 4 runs (97 to 101 atoms): 2,451 to 6,318 s each on 16 vCPUs (AMD EPYC, Intel Xeon).", "r²SCAN+rVV10 force constants in VASP, 4 runs (97 to 101 atoms): 928 to 3,127 s each on 16 vCPUs (AMD EPYC, Intel Xeon).", "r²SCAN+rVV10 elastic constants in VASP, 6 runs (97 to 101 atoms): 1,688 to 3,969 s each on 16 vCPUs (AMD EPYC, Intel Xeon).", "HSE06 levels in VASP, 4 runs (97 to 101 atoms): 282 to 401 s each on 16 vCPUs (AMD EPYC, Intel Xeon).", "r²SCAN optical spectrum in VASP, 4 runs (97 to 101 atoms): 633 to 1,868 s each on 16 vCPUs (AMD EPYC, Intel Xeon).", "r²SCAN response to a field in VASP (again, by damped steps, as the Born charges had missed their sum rule) (99 atoms): 6,030 s on 16 vCPUs (AMD EPYC)."]}